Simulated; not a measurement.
{"formula": "CaCu3Fe2Sb2O12", "space_group": "Pn-3", "property": "dielectric response", "method": {"name": "r²SCAN+U (U = 2.5 eV on Fe) finite displacements for the vibrations and the Born charges, by forces and Berry phases, and HSE06 perturbation theory for the electronic permittivity, at 0 K, in its magnetic order", "program": "dft", "known_error": "In our tests of this method on magnetic insulators in which HSE06 gave a value, most of them with a U, the electronic permittivity was typically 5% from the measured one (12 crystals, whose mean errors reached 10%), and the static one typically 7% (15, many measured at room temperature, whose mean errors reached 21%)."}, "notes": ["Perturbation theory here doesn't take r²SCAN with spin, so the electronic permittivity is HSE06's, on the same structure.", "The indices and the reflectance, at normal incidence, hold well below the gap and above the vibrations, and the polarisability is by Clausius and Mossotti's relation.", "Tensors have x along a and y in the plane of a and b, and a Born tensor is that of the atom at its site's listed position, with a row for each direction of the field.", "The listed frequencies are harmonic, at Γ and transverse, with each degenerate set given once. Stability away from Γ wasn't calculated.", "The values leave out spin–orbit coupling.", "The remaining notes are on the crystal's structure and ground state.", "r²SCAN binds monovalent Cu in oxides too weakly against divalent Cu and the metal, by about 0.1 eV for each Cu atom in our test against measurement. So it makes Cu₂O unstable against CuO and Cu, though the real one is stable.", "r²SCAN+U can choose the wrong magnetic order, or give one to a crystal that really has none."], "caution": "The crystal's structure or ground state is in some doubt; see the notes after the results.", "values": {"static_permittivity": 18.0, "electronic_permittivity": 4.82, "ionic_permittivity": 13.1, "refractive_index": 2.2, "principal_refractive_indices": [2.196, 2.196, 2.196], "birefringence": 0.0, "reflectance_below_the_gap": 0.14, "electronic_polarisability_Å3_per_formula_unit": 28.3, "static_permittivity_tensor": [[18.0, 0, 0], [0, 18.0, 0], [0, 0, 18.0]], "electronic_permittivity_tensor": [[4.82, 0, 0], [0, 4.82, 0], [0, 0, 4.82]], "born_charges_e": [{"site": "Ca", "mean": 2.53}, {"site": "Cu", "mean": 1.97, "tensor": [[2.54, 0, 0], [0, 2.13, 0], [0, 0, 1.24]]}, {"site": "Fe", "mean": 4.23, "tensor": [[4.23, -0.07, 0.02], [0.02, 4.23, -0.07], [-0.07, 0.02, 4.23]]}, {"site": "Sb", "mean": 5.25, "tensor": [[5.25, -0.08, -0.02], [-0.02, 5.25, -0.08], [-0.08, -0.02, 5.25]]}, {"site": "O", "mean": -2.28, "tensor": [[-1.91, -0.36, -0.01], [-0.26, -1.84, -0.05], [0.01, -0.05, -3.1]]}], "infrared_active_frequencies_cm-1": [104, 127, 137, 145, 177, 207, 225, 257, 280, 293, 327, 374, 408, 490, 498, 592, 612, 630], "permittivity_that_each_adds": [1.62, 0.0, 2.12, 0.23, 0.47, 0.0, 0.23, 3.57, 0.65, 0.05, 0.06, 1.5, 0.12, 1.69, 0.15, 0.03, 0.13, 0.5], "other_optical_frequencies_cm-1": [151, 154, 171, 177, 178, 205, 231, 262, 266, 269, 285, 343, 360, 410, 424, 452, 475, 498, 501, 501, 515, 555, 556, 592, 601, 617, 670, 687, 705], "highest_polar_longitudinal_frequency_cm-1": 728}, "structure": {"origin_choice": 2, "cell": {"a": 7.506}, "sites": [["Ca", "2a", 0.25, 0.25, 0.25], ["Cu", "6d", 0.25, 0.75, 0.75], ["Fe", "4b", 0, 0, 0], ["Sb", "4c", 0.5, 0.5, 0.5], ["O", "24h", 0.0554, 0.5753, 0.7524]], "relaxed_in": "r²SCAN+U (U = 2.5 eV on Fe)", "starting_structure": "a calculated one from the Materials Project"}, "ground_state": {"method": "r²SCAN+U", "program": "dft", "energy_above_hull_meV_per_atom": 21, "magnetic_order": "ferrimagnetic"}, "notes_on_the_results": {"notes": ["Of the 13.1 that the ions add to the mean permittivity, 3.57 comes from the vibration at 257 cm⁻¹ (kinetic energy 48% O and 40% Fe), 2.12 from that at 137 cm⁻¹ (30% Ca, 23% Fe, 17% Cu, 17% O and 13% Sb) and 1.69 from that at 490 cm⁻¹ (88% O). The lowest vibration that adds 0.1 or more is at 104 cm⁻¹ (44% Sb, 32% O and 18% Ca), and adds 1.62. The polar vibrations' mean frequency, weighted by what each adds and taken over inverse squares, is 186 cm⁻¹.", "The lowest optical vibration's kinetic energy is 44% Sb, 32% O and 18% Ca, and the highest one's 100% O.", "The structure's symmetry forbids piezoelectricity.", "For comparison, the crystal was relaxed again and calculated wholly in PBEsol, with a U of 7 eV on Cu and 3.5 eV on Fe. Its volume there is 0.2% larger. Its gap on the k-mesh is then 1.68 eV. That gives a mean electronic permittivity of 6.51 and a static one of 22.3, with the lowest vibration at 92 cm⁻¹. That relaxation, and any run in PBEsol with phonons or Berry phases, count in this record's times, but not in its values.", "The remaining notes are on the crystal's structure and ground state.", "The crystal has moments on Cu, which has no U, and in our tests on such compounds the gap in r²SCAN+U was typically a third of HSE06's."]}, "run_times": {"this_property": ["r²SCAN+U finite-difference Γ-point phonons with their ground state (40 atoms, 32 k-points, spin-polarised): 6.9 min on 16 vCPUs (AMD EPYC).", "r²SCAN+U single point with Berry-phase polarisation, 12 runs (40 atoms, 4×4×4 k-mesh, spin-polarised): 20 to 90 s each on 16 vCPUs (AMD EPYC), summing to 14 min.", "HSE06 single point (40 atoms, 3×3×3 k-mesh, spin-polarised): 59 s on 16 vCPUs (AMD EPYC).", "HSE06 DFPT permittivity and Born charges with their ground state (40 atoms, 3×3×3 k-mesh, further k-points of its own for the field's response, spin-polarised): 8.4 min on 32 vCPUs (AMD EPYC).", "PBEsol+U single point, 2 runs (40 atoms, 3×3×3 k-mesh, spin-polarised): 20 to 27 s each on 4 vCPUs (AMD EPYC).", "PBEsol+U single point (40 atoms, 5×5×5 k-mesh, spin-polarised): 17 s on 16 vCPUs (AMD EPYC).", "PBEsol+U search for the lowest filling of the orbitals (40 atoms, 2×2×2 k-mesh, spin-polarised, light settings): 2.0 min on 4 vCPUs (AMD EPYC).", "PBEsol+U relaxation (40 atoms, 3×3×3 k-mesh, spin-polarised, 5 steps): 9 s on 16 vCPUs (AMD EPYC).", "PBEsol+U single point with band energies, 2 runs (40 atoms, 5×5×5 k-mesh, spin-polarised): 11 s (bands at 2 k-points) and 26 s (bands at 16 k-points) on 16 vCPUs (AMD EPYC).", "PBEsol+U DFPT Γ-point phonons, permittivity and Born charges with their ground state (40 atoms, 32 k-points, further k-points of its own for the field's response, spin-polarised): 3.7 min on 16 vCPUs (AMD EPYC).", "Together these used 12 vCPU-hours."]}}